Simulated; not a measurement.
{"formula": "LiBaMg2AlSi3O10F2", "space_group": "P1", "property": "refractive index and optical absorption", "method": {"name": "r²SCAN by independent particles, moved to HSE06's gap, without excitons, local fields, phonons or spin–orbit coupling", "program": "dft", "known_error": "In our tests on 54 crystals with direct gaps over 1.2 eV, it missed the refractive index measured below the gap by 3% on average, while Abbe numbers were about a quarter too high, and absorption near the edge was often only half the measured."}, "notes": ["The onsets share the error of HSE06's gap. In our tests on 19 crystals other than halides to which it gave over 6 eV, HSE06 missed the measured gap, mostly an edge of absorption, by 0.65 eV on average, and was usually too narrow.", "The remaining notes are on the crystal's structure and ground state.", "The gap in r²SCAN is typically 20 to 30% too narrow, by our tests."], "structure": {"cell": {"a": 5.245, "b": 5.255, "c": 10.095, "alpha": 95.49, "beta": 94.71, "gamma": 119.79}, "sites": [["Li", "1a", 0.0058, 0.0049, 0.0035], ["Ba", "1a", 0.5022, 0.496, 0.4747], ["Mg", "1a", 0.3467, 0.671, 0.9971], ["Mg", "1a", 0.6745, 0.3353, 0.9986], ["Al", "1a", 0.7678, 0.0913, 0.2641], ["Si", "1a", 0.104, 0.7593, 0.2734], ["Si", "1a", 0.2501, 0.9139, 0.7234], ["Si", "1a", 0.9179, 0.2508, 0.7232], ["O", "1a", 0.0599, 0.057, 0.6569], ["O", "1a", 0.0479, 0.6983, 0.1127], ["O", "1a", 0.0627, 0.5582, 0.6539], ["O", "1a", 0.3036, 0.9615, 0.8812], ["O", "1a", 0.4496, 0.8979, 0.3409], ["O", "1a", 0.5619, 0.06, 0.6561], ["O", "1a", 0.7038, 0.0351, 0.0947], ["O", "1a", 0.9185, 0.4613, 0.3417], ["O", "1a", 0.9723, 0.313, 0.881], ["O", "1a", 1.0126, 0.9928, 0.34], ["F", "1a", 0.3879, 0.3836, 0.1025], ["F", "1a", 0.6143, 0.6003, 0.882]], "relaxed_in": "r²SCAN", "starting_structure": "a calculated one from the Materials Project"}, "values": {"refractive_index_at_long_wavelengths": 1.59, "electronic_permittivity": 2.53, "refractive_index_at_589_nm": 1.6, "refractive_index_at_589_nm_by_polarisation": {"at 25° from a": 1.6, "at 55° from b": 1.6, "nearly perpendicular to the ab plane": 1.61}, "birefringence_at_long_wavelengths": 0.012, "birefringence_at_589_nm": 0.013, "abbe_number": 77, "onset_of_direct_absorption_at_1_per_μm_eV": 7.21, "onset_above_band_gap_eV": 0.88, "onset_of_direct_absorption_at_10_per_μm_eV": 8.29, "direct_absorption_at_589_nm_per_μm": 0, "efficiency_of_an_ideal_solar_cell_0.5_μm_thick_by_direct_absorption_percent": 0.0}, "ground_state": {"method": "r²SCAN", "program": "dft", "energy_above_hull_meV_per_atom": 7, "magnetic_order": "none"}, "notes_on_the_results": {"notes": ["Every transition is moved up by 1.09 eV, which makes the least direct gap 6.36 eV, as in HSE06. The band gap in HSE06 is 6.33 eV, and without phonons nothing is absorbed between the two.", "The transition across r²SCAN's least direct gap, at Γ, is weak: its Kane energy 2|p|²/m is 0.29 eV, as a mean over polarisations. The first transition at that point whose mean Kane energy is 1 eV or more lies 1.81 eV higher.", "Direct absorption that is under 1 per μm, but can still matter in a thick piece, begins at the least direct gap of 6.36 eV.", "Some polarisation reaches 1 per μm at 6.50 eV, and at 7.41 eV all of them do, a spread of 0.91 eV. The first polarisation lies at 49° from a and the last at 43° from c, 42° apart. In between, the strongest absorption falls back to 1.2 per μm, at 7.16 eV.", "Up to 13 eV, the mean ε₂, smoothed by 0.1 eV, has peaks of 2.2 at 10.2 eV and 2.3 at 11.3 eV."]}, "run_times": {"this_property": ["HSE06 single point with band energies (20 atoms, 30 k-points, bands at 7 k-points): 28 s on 16 vCPUs (Intel Xeon).", "r²SCAN single point with independent-particle optics (20 atoms, 96 k-points, 121 bands, k·p interpolation between the k-points): 66 s on 16 vCPUs (Intel Xeon).", "r²SCAN single point with independent-particle optics (20 atoms, 96 k-points, 1 k-point for the optics, 41 empty bands): 27 s on 16 vCPUs (Intel Xeon).", "Together these used 32 vCPU-minutes."]}}